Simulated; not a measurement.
{"formula": "Sr2Mn3(HPO4)2(PO4)2", "space_group": "P2_1/c", "property": "orbital make-up of the electronic states", "method": {"name": "r²SCAN+U (U = 1.7 eV on Mn), with Löwdin's projections of the states", "program": "our DFT code", "known_error": "In our tests on eleven compounds of Cr to Ni, VASP's U, which acts on other orbitals than our DFT code's, gave the d states 1 to 9 points more of the valence edge, in one made the lowest empty state another band's, and moved the d states' centre up by up to 0.4 eV and the anion's p down by up to 0.6 in the five where those were compared, while another choice of orbitals often changes a share by 10 to 60% of itself."}, "notes": ["Our DFT code projects the states on free atoms' orbitals, made orthogonal by Löwdin's method, and our own script averages over energy, so counts and shares are approximate.", "A shell's centre is the mean energy of the middle 80% of its filled states, over all its element's atoms, and its marks are the means around their 10% and 90% points. Its count includes its share of the bonds, so a formally empty shell has one too.", "Energies are from the valence-band top, and states are counted down to −12 eV. A shell may have gaps between its marks, so its centre is a mean and needn't be a level. Weight in a distant band can pull a mark far out, and the centre too.", "The U lowers the filled states of the shell that it acts on and raises the empty ones, so these figures depend on its size.", "The shares of the highest filled and the lowest empty state are means over any states that are degenerate with them. Those within 0.3 eV can differ, since a flatter band nearby can outweigh that state.", "The empty d shell of Sr is projected on for the shares, and not for the counts.", "The d shell of Sr is wide enough to take in part of the neighbours' states, so its weight in the filled states can be too high.", "The remaining notes are on the crystal's structure and ground state.", "In our tests on oxides of divalent Mn or Ni, the gap in r²SCAN with a U was mostly too narrow, by up to 1.8 eV.", "r²SCAN+U can choose the wrong magnetic order, or give one to a crystal that really has none."], "caution": "Some of these results are doubtful; see the notes after them.", "values": {"filled_shells": {"Mn 3d": {"electrons_per_atom": 5.2, "centre_eV": -2.16, "lower_mark_eV": -4.9, "upper_mark_eV": -0.4}, "H 1s": {"electrons_per_atom": 0.4, "centre_eV": -9.12, "lower_mark_eV": -10.1, "upper_mark_eV": -5.5}, "P 3p": {"electrons_per_atom": 1.1, "centre_eV": -6.26, "lower_mark_eV": -7.8, "upper_mark_eV": -3.9}, "O 2p": {"electrons_per_atom": 5.1, "centre_eV": -4.1, "lower_mark_eV": -7.5, "upper_mark_eV": -1.8}}, "shares_within_0.3_eV_of_the_valence_band_top_percent": {"Mn 3d": 59, "O 2p": 35, "P 3p": 1, "the rest": 5}, "shares_within_0.3_eV_of_the_conduction_band_bottom_percent": {"Mn 3d": 13, "O 2p": 3, "H 1s": 1, "Sr 4d": 1, "P 3p": 1, "the rest": 82}, "shares_of_the_highest_filled_state_percent": {"Mn 3d": 58, "O 2p": 36, "P 3p": 1, "the rest": 5}, "shares_of_the_lowest_empty_state_percent": {"Mn 3d": 6, "O 2p": 1, "H 1s": 1, "the rest": 90}}, "structure": {"cell": {"a": 7.86, "b": 8.758, "c": 9.655, "beta": 101.67}, "sites": [["Sr", "4e", 0.4265, 0.0231, 0.2662], ["Mn", "2a", 0, 0, 0], ["Mn", "4e", 0.106, 0.6437, 0.0952], ["H", "4e", 0.3954, 0.1575, 0.9285], ["P", "4e", 0.144, 0.2029, 0.7305], ["P", "4e", 0.3503, 0.7155, 0.438], ["O", "4e", 0.0601, 0.1799, 0.8601], ["O", "4e", 0.063, 0.0945, 0.6091], ["O", "4e", 0.1205, 0.1293, 0.1849], ["O", "4e", 0.2427, 0.6246, 0.5244], ["O", "4e", 0.299, 0.6965, 0.2783], ["O", "4e", 0.3419, 0.1715, 0.7746], ["O", "4e", 0.3513, 0.6167, 0.9855], ["O", "4e", 0.4563, 0.1547, 0.0331]], "relaxed_in": "r²SCAN+U (U = 1.7 eV on Mn)", "starting_structure": "a measured one from the Crystallography Open Database"}, "ground_state": {"method": "r²SCAN+U", "program": "our DFT code", "energy_above_hull_meV_per_atom": 0, "magnetic_order": "antiferromagnetic"}, "notes_on_the_results": {"notes": ["What a shell has below the lowest energy that is counted, as in the 2s bands of N, O and F, is left out, so its count can be short. That limit may run through a band here, so the marks and centres of H 1s may depend on it.", "The rest of the states lies in shells that aren't named, such as most elements' outer s, or in no orbital, as between the atoms. At the conduction-band bottom it is so large that the named shells are a poor description. Most metals' empty p shells aren't projected on, so their neighbours' counts and shares take in part of that weight.", "The remaining notes are on the crystal's structure and ground state.", "In rougher runs, whose k-points may differ, another magnetic order lies only 2.7 meV per Mn above the one that is given, and has a gap in r²SCAN+U that is about 0.4 eV narrower."]}, "run_times": {"this_property": ["Our DFT code, r²SCAN+U single point with density of states, 2 runs (54 atoms, 36 k-points, 336-point k-mesh for the density of states, spin-polarised): 9.4 to 11 min each on 16 vCPUs (AMD EPYC).", "Of these, the runs added for the analysis of the shells (methods run: r²SCAN+U) used 2.9 vCPU-hours.", "Of these, the runs added for the analysis of the band edges (methods run: r²SCAN+U) used 2.5 vCPU-hours.", "A calculation may also rest on runs that weren't added for it."]}}